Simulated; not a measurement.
{"formula": "CaSc2O4", "space_group": "Pnma", "property": "electronic permittivity and Born charges", "method": {"name": "HSE06 perturbation theory, with the ions held, on the structure from r²SCAN", "program": "dft", "known_error": "In our tests of HSE06 on 19 crystals without moments, the electronic permittivity was typically 2% from the measured one, and at worst 35% too low."}, "notes": ["The indices and the reflectance, at normal incidence, hold well below the gap and above the vibrations, and the polarisability is by Clausius and Mossotti's relation. A single permittivity is a mean over directions, and the single index and the reflectance follow from the mean electronic permittivity. The principal indices are listed lowest first, and the birefringence is their spread.", "Tensors have x along a and y in the plane of a and b, and a Born tensor is that of the atom at its site's listed position, with a row for each direction of the field. An element's sites are numbered in the structure's order.", "The structure's stability wasn't tested in HSE06.", "The remaining notes are on the crystal's structure and ground state.", "The gap in r²SCAN is typically 20 to 30% too narrow, by our tests."], "structure": {"cell": {"a": 9.44, "b": 3.137, "c": 11.095}, "sites": [["Ca", "4c", 0.2443, 0.25, 0.1527], ["Sc", "4c", 0.0701, 0.25, 0.3876], ["Sc", "4c", 0.0802, 0.25, 0.893], ["O", "4c", 0.08, 0.25, 0.5756], ["O", "4c", 0.2923, 0.25, 0.828], ["O", "4c", 0.3765, 0.25, 0.524], ["O", "4c", 0.478, 0.25, 0.284]], "relaxed_in": "r²SCAN", "starting_structure": "a measured one from the Crystallography Open Database"}, "values": {"electronic_permittivity": 3.89, "refractive_index": 1.97, "principal_refractive_indices": [1.938, 1.978, 2.002], "birefringence": 0.064, "reflectance_below_the_gap": 0.107, "electronic_polarisability_Å3_per_formula_unit": 9.63, "electronic_permittivity_tensor": [[3.76, 0, 0], [0, 4.01, 0], [0, 0, 3.91]], "born_charges_e": [{"site": "Ca", "mean": 2.45, "tensor": [[2.61, 0, 0.04], [0, 2.3, 0], [0.07, 0, 2.45]]}, {"site": "Sc1", "mean": 3.73, "tensor": [[3.3, 0, -0.14], [0, 3.9, 0], [-0.06, 0, 3.99]]}, {"site": "Sc2", "mean": 3.68, "tensor": [[3.41, 0, -0.3], [0, 4.11, 0], [-0.17, 0, 3.5]]}, {"site": "O1", "mean": -2.43, "tensor": [[-2.25, 0, -0.01], [0, -2.59, 0], [0.09, 0, -2.46]]}, {"site": "O2", "mean": -2.49, "tensor": [[-2.89, 0, -0.04], [0, -2.59, 0], [-0.08, 0, -1.98]]}, {"site": "O3", "mean": -2.42, "tensor": [[-2.27, 0, 0], [0, -2.56, 0], [-0.06, 0, -2.44]]}, {"site": "O4", "mean": -2.52, "tensor": [[-1.91, 0, 0.43], [0, -2.58, 0], [0.57, 0, -3.06]]}]}, "ground_state": {"method": "r²SCAN", "program": "dft", "energy_above_hull_meV_per_atom": 0, "magnetic_order": "none"}, "run_times": {"this_property": ["HSE06 single point (28 atoms, 8 k-points): 47 s on 16 vCPUs (AMD EPYC).", "HSE06 DFPT permittivity and Born charges with their ground state (28 atoms, 8 k-points): 4.6 min on 16 vCPUs (Intel Xeon).", "Together these used 86 vCPU-minutes."]}}